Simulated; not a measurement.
{"material": "amorphous SiO₂/largely crystalline HfO₂ with an oxide layer of Dy, at 10.9×10¹⁴ cations/cm²", "family": "thinner and thicker dipole layers between amorphous silica and largely crystalline hafnia", "design": {"dopant": "Dy", "codopant": null, "share": 50, "cations": 12}, "added_cations_1e14_per_cm2": {"Dy": 10.88}, "method": "Learned potentials made this structure. NEP89 quenched the two films, and PET-MAD relaxed them, and then, with every mass set to 25 u, melted the middle of the stack at 5000 K, held it at 3200 K for 4.5 ps, cooled it to 1400 K in 9 ps and then to 100 K, and relaxed it. r²SCAN in our DFT code at 500 eV (PAW, Γ point, dipole correction) then relaxed it for up to 12 steps, towards 0.12 eV/Å. Atoms tagged 0 stayed where the potentials put them, and those tagged 2 moved as one body. The undoped stacks' and crystalline oxides' values were calculated beforehand in our DFT code, with the same PAW files. A threshold shift is the vacuum step of a blank, which is the same stack with a layer of HfO₂, less this stack's. The learned potential is poor for open 4f shells, so it melted Y in place of Dy, and only the DFT relaxation tells the two apart. There Dy is trivalent, with its 4f electrons held in the core, so their levels are left out of the gap. The blank's layer has as many cations as this one. What HSE06 adds to the blank is taken from a blank with eight. No cell was tested for whether bonds still join the silica to the hafnia.", "check_against_measurements": "At this dose the method failed its check. With La, Al and Y, mean shifts from the blank were 0.37 V off, where predicting no shift gives 0.29, though the three came out in the measured order. From the stack with no layer, which wasn't the check's zero, they were 0.20 V off. The measured values were interpolated or scaled from other doses, and the other elements and quantities are unchecked at this one. Measured with Dy alone, in other stacks: about −0.25 V from a 1 nm cap, of which an unknown share reached the interface (Van Elshocht et al., Journal of Vacuum Science and Technology B 27, 209, 2009).", "limits": "There is no silicon channel, gate metal or fixed charge, and the layer was put at the interface by hand. The potentials have no explicit long-range electrostatics. PET-MAD's energies favour large dipoles more than r²SCAN's do, so it probably exaggerates differences between layers. The slab's free faces can set its gap. The melt's height is fixed by an assumed volume for each oxide, which the added thickness mostly repeats.", "note": "This is one small glass. Its step scatters from glass to glass by 0.6 to 1.2 V, depending on the layer, so only the mean of many is a prediction. A state's shares are as our DFT code divides it among the atoms, and another division would give other shares.", "caution": "Some of these results are doubtful; see the notes after them.", "zero_of_the_shifts": "The blank only adds HfO₂ to HfO₂, which should shift nothing, yet its vacuum step lies 0.41 ± 0.05 V from that of the stack with no layer, for an unknown cause. So the zero of these shifts is unsure by about that much, and those from the blank were mostly more negative than the measured ones.", "threshold_shift_of_all_cells_V": {"mean": -0.648, "standard_error": 0.07, "cells": 127, "mean_from_the_stack_with_no_layer": -0.243}, "r2SCAN": {"vacuum_step_hafnia_less_silica_eV": -0.884, "slab_gap_eV": 4.087, "highest_filled_state_shares": {"O": 0.95, "Si": 0.0, "Hf": 0.01, "Dy": 0.04}, "lowest_empty_state_shares": {"O": 0.41, "Si": 0.0, "Hf": 0.59, "Dy": 0.0}, "threshold_shift_V": -0.185, "largest_force_left_eV_per_angstrom": 0.105, "dopants": {"Dy": {"effective_coordination_number": 5.24, "oxygen_bond_angstrom": 2.251, "share_of_its_oxygens_on_Si": 0.43, "share_of_its_oxygens_on_Hf": 0.43}}, "Si_O_Si_bridges": 41, "oxygens_on_one_Si": 14, "O_O_bonds": 0}, "HSE06_on_that_structure": {"vacuum_step_hafnia_less_silica_eV": -1.0, "slab_gap_eV": 5.099}, "structure_from_the_learned_potentials": {"cell_angstrom": [10.5, 10.5, 30.0], "elements": "O O Si O Si O Si O O O O Si O Si O O Si O O O O O O Si O O O O Si O O O Si Si Si O O Si O O Si O Si O O Si Si O O Si O Si Si O Si Si O O O O O O O O O O O Si O O Si Si O O Hf Hf O O O Hf Hf O O O O Hf Hf O Hf O Hf Hf O O O O O O O Hf Hf O O O O O O O O O Hf Hf O O O Hf Hf O O Hf O Hf O O O O Hf O Hf Hf O Hf Hf O O O O O Hf O Hf O O O O O Dy Dy Dy O O Dy O O O Dy Dy O Dy Dy O O Dy O Dy O Dy O O O O O Dy O", "tags": "000011001110110101010000001100001000010110110011101011110100011001001010111221221112122122212111212211112111122112121222212221112221122212121221111111111111111111111111111111", "positions_angstrom": [[2.664, 7.051, 7.28], [5.564, 3.476, 7.752], [6.219, 0.589, 6.782], [2.446, 10.055, 8.692], [4.367, 4.342, 11.584], [7.304, 9.836, 9.8], [6.163, 3.412, 6.251], [1.375, 8.033, 5.247], [5.777, 8.389, 11.404], [6.73, 6.545, 9.81], [2.705, 4.41, 11.6], [8.824, 4.387, 7.069], [4.975, 5.855, 11.656], [8.333, 1.389, 12.0], [7.292, 1.156, 7.894], [9.391, 8.215, 12.163], [5.41, 6.345, 5.758], [4.131, 7.156, 9.603], [6.736, 7.254, 5.448], [8.107, 8.223, 14.604], [0.376, 8.959, 7.499], [8.032, 5.595, 7.749], [9.531, 3.603, 8.309], [0.558, 3.048, 8.331], [3.46, 4.846, 8.33], [6.916, 9.828, 6.047], [7.917, 2.591, 12.985], [8.15, 1.696, 10.403], [0.179, 8.973, 5.9], [4.008, 6.889, 5.064], [3.392, 2.081, 8.352], [5.607, 4.732, 5.434], [3.647, 8.98, 14.503], [7.649, 8.38, 6.239], [3.836, 6.4, 8.207], [9.908, 4.815, 5.928], [5.872, 1.86, 5.784], [9.489, 7.849, 13.773], [5.21, 6.528, 7.356], [0.636, 8.922, 10.222], [1.492, 3.213, 11.478], [7.77, 8.082, 7.849], [5.416, 7.025, 10.605], [9.297, 7.038, 9.739], [9.162, 8.438, 5.601], [3.307, 0.58, 7.729], [7.984, 6.818, 8.824], [10.258, 5.144, 19.228], [1.072, 3.047, 9.882], [0.934, 4.253, 5.823], [0.422, 3.879, 12.493], [4.21, 3.451, 8.615], [8.176, 0.589, 9.189], [9.754, 0.81, 12.406], [0.698, 9.77, 8.853], [6.283, 9.912, 11.054], [0.987, 2.714, 5.201], [4.664, 3.516, 10.208], [1.383, 4.032, 7.352], [1.86, 5.415, 5.19], [4.829, 0.07, 7.478], [3.199, 10.172, 13.481], [9.734, 0.124, 9.019], [2.594, 0.757, 6.274], [7.766, 3.491, 6.27], [2.128, 1.851, 12.084], [0.278, 0.039, 5.394], [2.464, 6.873, 5.66], [5.061, 0.404, 10.946], [0.528, 1.597, 7.583], [10.296, 7.668, 10.881], [1.073, 1.298, 6.053], [4.992, 5.22, 19.122], [5.286, 8.852, 14.647], [8.806, 5.187, 20.722], [2.365, 8.634, 24.516], [0.895, 8.637, 23.122], [9.808, 8.616, 19.194], [8.866, 8.645, 22.915], [2.367, 1.632, 24.515], [8.708, 8.779, 20.862], [1.743, 8.864, 20.067], [7.085, 7.421, 17.376], [1.22, 10.386, 24.936], [5.062, 1.944, 19.096], [2.366, 5.13, 24.513], [10.283, 3.384, 23.4], [2.857, 0.425, 18.915], [7.62, 5.136, 24.5], [3.664, 6.883, 24.886], [5.029, 6.885, 23.41], [3.765, 1.527, 20.517], [3.663, 10.384, 24.891], [7.528, 3.21, 20.56], [2.073, 6.706, 17.953], [4.773, 5.438, 15.989], [8.866, 1.635, 22.918], [7.619, 10.398, 20.504], [0.898, 5.133, 23.117], [5.027, 10.384, 23.412], [3.715, 5.163, 20.796], [4.8, 3.577, 12.921], [4.473, 10.313, 21.264], [9.98, 6.989, 16.897], [3.612, 8.638, 22.93], [9.772, 1.682, 19.123], [10.011, 6.853, 21.241], [4.614, 3.372, 21.269], [2.979, 9.361, 15.95], [6.141, 8.636, 23.116], [5.03, 3.384, 23.409], [0.786, 3.276, 19.521], [10.01, 3.467, 21.239], [6.144, 1.633, 23.123], [8.519, 0.364, 16.132], [10.285, 6.885, 23.398], [3.647, 8.494, 20.712], [8.916, 6.888, 24.868], [6.473, 10.383, 24.934], [7.618, 8.636, 24.501], [8.869, 5.137, 22.915], [6.158, 6.932, 19.154], [1.219, 3.385, 24.936], [8.915, 10.388, 24.878], [3.616, 1.632, 22.929], [1.681, 1.79, 20.538], [0.905, 0.075, 19.462], [1.195, 2.642, 17.646], [7.621, 1.634, 24.506], [10.281, 10.388, 23.403], [3.664, 3.38, 24.885], [10.099, 1.627, 16.627], [8.651, 1.556, 20.817], [6.144, 5.136, 23.115], [6.474, 3.388, 24.931], [1.222, 6.882, 24.931], [4.872, 6.849, 21.272], [8.914, 3.386, 24.871], [0.862, 7.04, 19.455], [3.615, 5.131, 22.929], [6.196, 3.523, 19.045], [0.897, 1.636, 23.121], [6.475, 6.887, 24.929], [10.13, 10.438, 21.256], [1.782, 5.426, 15.366], [9.524, 3.436, 15.939], [4.299, 1.398, 12.655], [6.184, 6.903, 15.369], [0.989, 0.188, 13.397], [2.335, 6.637, 20.788], [2.934, 7.576, 14.073], [1.7, 5.836, 13.168], [4.778, 8.318, 19.124], [7.486, 5.161, 15.047], [3.84, 2.803, 16.357], [7.013, 10.366, 14.556], [2.946, 4.679, 17.015], [0.153, 8.794, 14.465], [9.174, 4.148, 13.891], [2.778, 0.975, 16.792], [6.907, 3.431, 17.243], [0.892, 6.668, 11.41], [9.03, 8.843, 17.07], [2.527, 4.213, 19.47], [1.489, 7.487, 15.986], [7.5, 7.203, 20.621], [8.63, 5.152, 17.048], [7.62, 5.258, 19.056], [5.534, 1.339, 14.512], [7.233, 0.069, 12.308], [0.96, 1.264, 15.256], [9.976, 6.296, 13.879], [5.67, 3.451, 15.336], [0.453, 10.331, 17.505]]}, "structure_after_r2SCAN": {"cell_angstrom": [10.5, 10.5, 30.0], "elements": "O O Si O Si O Si O O O O Si O Si O O Si O O O O O O Si O O O O Si O O O Si Si Si O O Si O O Si O Si O O Si Si O O Si O Si Si O Si Si O O O O O O O O O O O Si O O Si Si O O Hf Hf O O O Hf Hf O O O O Hf Hf O Hf O Hf Hf O O O O O O O Hf Hf O O O O O O O O O Hf Hf O O O Hf Hf O O Hf O Hf O O O O Hf O Hf Hf O Hf Hf O O O O O Hf O Hf O O O O O Dy Dy Dy O O Dy O O O Dy Dy O Dy Dy O O Dy O Dy O Dy O O O O O Dy O", "tags": "000011001110110101010000001100001000010110110011101011110100011001001010111221221112122122212111212211112111122112121222212221112221122212121221111111111111111111111111111111", "positions_angstrom": [[2.664, 7.051, 7.28], [5.564, 3.476, 7.752], [6.219, 0.589, 6.782], [2.446, 10.055, 8.692], [4.316, 4.192, 11.57], [7.287, 9.76, 9.702], [6.163, 3.412, 6.251], [1.375, 8.033, 5.247], [5.78, 8.279, 11.37], [6.718, 6.46, 9.801], [2.652, 4.188, 11.578], [8.824, 4.387, 7.069], [4.945, 5.712, 11.66], [8.141, 1.295, 11.978], [7.292, 1.156, 7.894], [9.5, 8.231, 12.076], [5.41, 6.345, 5.758], [4.121, 7.108, 9.624], [6.736, 7.254, 5.448], [7.873, 7.807, 14.283], [0.376, 8.959, 7.499], [8.032, 5.595, 7.749], [9.531, 3.603, 8.309], [0.558, 3.048, 8.331], [3.46, 4.846, 8.33], [6.916, 9.828, 6.047], [7.548, 2.475, 12.881], [8.099, 1.62, 10.383], [0.179, 8.973, 5.9], [4.008, 6.889, 5.064], [3.392, 2.081, 8.352], [5.607, 4.732, 5.434], [3.484, 8.672, 14.224], [7.649, 8.38, 6.239], [3.836, 6.4, 8.207], [9.908, 4.815, 5.928], [5.872, 1.86, 5.784], [9.316, 7.515, 13.568], [5.21, 6.528, 7.356], [0.661, 8.947, 10.219], [1.428, 2.999, 11.427], [7.77, 8.082, 7.849], [5.397, 6.902, 10.615], [9.282, 7.046, 9.684], [9.162, 8.438, 5.601], [3.307, 0.58, 7.729], [7.955, 6.806, 8.811], [9.768, 4.442, 18.756], [1.075, 2.946, 9.838], [0.934, 4.253, 5.823], [0.327, 3.67, 12.367], [4.21, 3.451, 8.615], [8.167, 0.541, 9.161], [9.559, 0.851, 12.535], [0.711, 9.785, 8.837], [6.218, 9.793, 10.911], [0.987, 2.714, 5.201], [4.684, 3.459, 10.177], [1.383, 4.032, 7.352], [1.86, 5.415, 5.19], [4.829, 0.07, 7.478], [3.02, 9.81, 13.152], [9.737, 0.114, 9.016], [2.594, 0.757, 6.274], [7.766, 3.491, 6.27], [1.95, 1.567, 11.937], [0.278, 0.039, 5.394], [2.464, 6.873, 5.66], [4.969, 0.237, 10.752], [0.528, 1.597, 7.583], [10.344, 7.625, 10.768], [1.073, 1.298, 6.053], [4.488, 4.603, 18.594], [5.104, 8.447, 14.335], [8.344, 4.505, 20.268], [1.864, 7.97, 24.005], [0.394, 7.973, 22.612], [9.33, 8.079, 18.768], [8.364, 7.981, 22.404], [1.866, 0.968, 24.004], [8.178, 8.185, 20.369], [1.168, 8.202, 19.723], [6.846, 6.853, 16.984], [0.718, 9.721, 24.426], [4.356, 1.381, 18.422], [1.865, 4.466, 24.002], [9.782, 2.719, 22.889], [2.476, -0.414, 18.638], [7.118, 4.472, 23.989], [3.163, 6.219, 24.375], [4.528, 6.22, 22.899], [3.31, 0.853, 20.088], [3.162, 9.719, 24.38], [7.023, 2.512, 20.07], [1.903, 6.324, 17.723], [4.608, 5.081, 15.711], [8.365, 0.97, 22.407], [7.128, 9.814, 19.975], [0.397, 4.469, 22.606], [4.526, 9.72, 22.902], [3.209, 4.571, 20.301], [4.707, 3.315, 12.831], [4.067, 9.638, 20.789], [9.866, 6.412, 16.847], [3.11, 7.974, 22.419], [9.38, 1.043, 18.621], [9.488, 6.188, 20.722], [4.175, 2.726, 20.722], [2.898, 9.079, 15.689], [5.64, 7.972, 22.606], [4.529, 2.719, 22.899], [0.375, 2.629, 19.072], [9.539, 2.79, 20.749], [5.642, 0.968, 22.612], [8.267, -0.148, 15.806], [9.783, 6.221, 22.888], [3.139, 7.872, 20.149], [8.415, 6.224, 24.357], [5.972, 9.718, 24.424], [7.117, 7.972, 23.991], [8.368, 4.472, 22.404], [5.692, 6.328, 18.641], [0.718, 2.72, 24.426], [8.413, 9.723, 24.368], [3.114, 0.967, 22.418], [1.282, 1.178, 20.11], [0.474, -0.572, 19.016], [0.987, 1.759, 17.368], [7.12, 0.969, 23.995], [9.78, 9.723, 22.892], [3.162, 2.716, 24.375], [9.926, 1.007, 16.216], [8.212, 0.915, 20.3], [5.642, 4.472, 22.605], [5.973, 2.724, 24.42], [0.72, 6.218, 24.42], [4.381, 6.22, 20.74], [8.413, 2.722, 24.36], [0.324, 6.441, 18.93], [3.114, 4.466, 22.419], [5.668, 2.883, 18.609], [0.396, 0.972, 22.61], [5.974, 6.222, 24.419], [9.642, 9.829, 20.775], [1.53, 5.209, 15.16], [9.345, 2.908, 15.743], [4.076, 1.117, 12.468], [6.003, 6.458, 14.977], [0.764, -0.292, 13.072], [1.817, 5.98, 20.35], [2.714, 7.287, 13.87], [1.486, 5.599, 13.018], [4.315, 7.696, 18.581], [7.337, 4.728, 14.817], [3.568, 2.514, 15.912], [6.742, 9.953, 14.328], [2.782, 4.373, 16.704], [-0.114, 8.356, 14.479], [9.058, 3.769, 13.746], [2.796, 0.628, 16.625], [6.584, 2.8, 16.915], [0.922, 6.585, 11.212], [8.785, 8.281, 16.62], [2.031, 3.667, 18.941], [1.402, 7.287, 15.87], [6.954, 6.67, 20.121], [8.329, 4.611, 16.828], [7.099, 4.634, 18.688], [5.25, 0.92, 14.297], [7.133, -0.077, 12.177], [0.851, 0.706, 14.92], [9.706, 5.957, 13.48], [5.495, 3.052, 15.007], [0.12, 9.581, 17.07]]}, "notes_on_the_results": {"known_limit": "Where our DFT code holds a lanthanide's 4f shell in the core, it uses pslibrary's PAW files with an added f projector. That projector was set by agreement with VASP, so a repeat in VASP isn't wholly independent. "}, "run_times": ["melt and quench of 2 cells with the learned potential PET-MAD, 64 runs (174 atoms): 2,479 to 5,408 s each on 4 vCPUs (AMD EPYC, Intel Xeon).", "r²SCAN relaxation in our DFT code, 127 runs (174 atoms): 151 to 1,354 s each on 16 vCPUs (AMD EPYC, Intel Xeon).", "HSE06 single point in our DFT code, 4 runs (174 atoms): 646 to 1,273 s each on 16 vCPUs (AMD EPYC, Intel Xeon)."]}